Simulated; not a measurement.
{"series": "Ions by the loss of Me from SnMe2X, in the gas", "what_changes": "the ligand X", "about": "These values are gathered from the members' own records, and the series may have further members that aren't given here. A pair of members is compared in the methods that have both. The methods disagree on it if two put it in opposite orders, each by more than any stated margin, and it's otherwise too close to tell if one is within that margin. Signs are counted likewise. A percentage is null where the mean size is within the margin. Agreement between methods doesn't show that they're right.", "quantities": [{"quantity": "the threshold at 0 K of dissociative attachment, with the electron on what is lost, in eV", "methods_and_checks": ["A threshold is the least energy that an electron has to bring for the parts at rest, with no barrier or resonance calculated, and a negative one means that the step gives out energy. Single points in PySCF, in a triple-zeta basis with diffuse functions (quadruple zeta for CCSD(T)), on ωB97X-D3(BJ) structures, with a shared spin–orbit shift and, unless the value is vertical, zero-point energy. A member may never have been made. Each ion has the lowest form that any start reached. Other isomers weren't searched for, and may lie lower. Thresholds of attachment aren't checked against measurements."], "members": [{"member": "e⁻ + SnHMe2 → SnHMe + CH3⁻ (X = H)", "ωB97M-V": 1.67, "PBE0-D3(BJ)": 1.82, "r²SCAN-D4": 1.8, "B2GP-PLYP-D3(BJ)": 1.69, "CCSD(T)": 1.63}, {"member": "e⁻ + SnMe3 → SnMe2 + CH3⁻ (X = Me)", "ωB97M-V": 1.61, "PBE0-D3(BJ)": 1.76, "r²SCAN-D4": 1.74, "B2GP-PLYP-D3(BJ)": 1.62, "CCSD(T)": 1.58}, {"member": "e⁻ + SnMe2Et → SnMeEt + CH3⁻ (X = Et)", "ωB97M-V": 1.63, "PBE0-D3(BJ)": 1.77, "r²SCAN-D4": 1.75, "B2GP-PLYP-D3(BJ)": 1.64, "CCSD(T)": 1.6}, {"member": "e⁻ + SnMe2(iPr) → SnMe(iPr) + CH3⁻ (X = iPr, isopropyl)", "ωB97M-V": 1.69, "PBE0-D3(BJ)": 1.83, "r²SCAN-D4": 1.81, "B2GP-PLYP-D3(BJ)": 1.69, "CCSD(T)": 1.65}, {"member": "e⁻ + SnMe2(tBu) → SnMe(tBu) + CH3⁻ (X = tBu, tert-butyl)", "ωB97M-V": 1.7, "PBE0-D3(BJ)": 1.84, "r²SCAN-D4": 1.83, "B2GP-PLYP-D3(BJ)": 1.7, "CCSD(T)": 1.66}, {"member": "e⁻ + SnMe2(CF3) → SnMe(CF3) + CH3⁻ (X = CF3, trifluoromethyl)", "ωB97M-V": 1.56, "PBE0-D3(BJ)": 1.71, "r²SCAN-D4": 1.69, "B2GP-PLYP-D3(BJ)": 1.56, "CCSD(T)": 1.52}, {"member": "e⁻ + SnMe2(vinyl) → SnMe(vinyl) + CH3⁻ (X = vinyl, vinyl)", "ωB97M-V": 1.54, "PBE0-D3(BJ)": 1.7, "r²SCAN-D4": 1.68, "B2GP-PLYP-D3(BJ)": 1.54, "CCSD(T)": 1.53}, {"member": "e⁻ + SnMe2(SiH3) → SnMe(SiH3) + CH3⁻ (X = SiH3, silyl)", "ωB97M-V": 1.76, "PBE0-D3(BJ)": 1.9, "r²SCAN-D4": 1.89, "B2GP-PLYP-D3(BJ)": 1.78, "CCSD(T)": 1.73}, {"member": "e⁻ + SnMe2F → SnMeF + CH3⁻ (X = F)", "ωB97M-V": 1.26, "PBE0-D3(BJ)": 1.42, "r²SCAN-D4": 1.4, "B2GP-PLYP-D3(BJ)": 1.27, "CCSD(T)": 1.22}, {"member": "e⁻ + SnMe2Br → SnMeBr + CH3⁻ (X = Br)", "ωB97M-V": 1.33, "PBE0-D3(BJ)": 1.47, "r²SCAN-D4": 1.45, "B2GP-PLYP-D3(BJ)": 1.33, "CCSD(T)": 1.28}, {"member": "e⁻ + SnMe2I → SnMeI + CH3⁻ (X = I)", "ωB97M-V": 1.36, "PBE0-D3(BJ)": 1.49, "r²SCAN-D4": 1.47, "B2GP-PLYP-D3(BJ)": 1.35, "CCSD(T)": 1.31}, {"member": "e⁻ + SnMe2(NH2) → SnMe(NH2) + CH3⁻ (X = NH2, amido)", "ωB97M-V": 1.18, "PBE0-D3(BJ)": 1.34, "r²SCAN-D4": 1.31, "B2GP-PLYP-D3(BJ)": 1.18, "CCSD(T)": 1.14}, {"member": "e⁻ + SnMe2(NMe2) → SnMe(NMe2) + CH3⁻ (X = NMe2, dimethylamido)", "ωB97M-V": 1.18, "PBE0-D3(BJ)": 1.33, "r²SCAN-D4": 1.3, "B2GP-PLYP-D3(BJ)": 1.16, "CCSD(T)": 1.11}, {"member": "e⁻ + SnMe2(OH) → SnMe(OH) + CH3⁻ (X = OH, hydroxo)", "ωB97M-V": 1.21, "PBE0-D3(BJ)": 1.37, "r²SCAN-D4": 1.33, "B2GP-PLYP-D3(BJ)": 1.21, "CCSD(T)": 1.16}, {"member": "e⁻ + SnMe2(OMe) → SnMe(OMe) + CH3⁻ (X = OMe, methoxo)", "ωB97M-V": 1.2, "PBE0-D3(BJ)": 1.35, "r²SCAN-D4": 1.32, "B2GP-PLYP-D3(BJ)": 1.18, "CCSD(T)": 1.15}], "agreement": {"margin": 0.05, "all methods": {"on_each_member's_sign": {"agree": 15, "disagree": 0}, "on_each_pair's_order": {"agree": 86, "disagree": 0, "too_close_to_tell": 19}}, "PBE0-D3(BJ) against ωB97M-V": {"on_each_member's_sign": {"agree": 15, "disagree": 0}, "on_each_pair's_order": {"agree": 89, "disagree": 0, "too_close_to_tell": 16}, "mean_difference": 0.148, "mean_absolute_difference_as_percent_of_the_mean_size": 10.1, "mean_absolute_difference_in_changes_between_members_as_percent_of_their_mean_size": 4.2}, "r²SCAN-D4 against ωB97M-V": {"on_each_member's_sign": {"agree": 15, "disagree": 0}, "on_each_pair's_order": {"agree": 89, "disagree": 0, "too_close_to_tell": 16}, "mean_difference": 0.126, "mean_absolute_difference_as_percent_of_the_mean_size": 8.6, "mean_absolute_difference_in_changes_between_members_as_percent_of_their_mean_size": 3.6}, "B2GP-PLYP-D3(BJ) against ωB97M-V": {"on_each_member's_sign": {"agree": 15, "disagree": 0}, "on_each_pair's_order": {"agree": 89, "disagree": 0, "too_close_to_tell": 16}, "mean_difference": 0.00133, "mean_absolute_difference_as_percent_of_the_mean_size": 0.5, "mean_absolute_difference_in_changes_between_members_as_percent_of_their_mean_size": 5.2}, "CCSD(T) against ωB97M-V": {"on_each_member's_sign": {"agree": 15, "disagree": 0}, "on_each_pair's_order": {"agree": 87, "disagree": 0, "too_close_to_tell": 18}, "mean_difference": -0.0407, "mean_absolute_difference_as_percent_of_the_mean_size": 2.8, "mean_absolute_difference_in_changes_between_members_as_percent_of_their_mean_size": 5.6}}}, {"quantity": "the threshold at 0 K of dissociative ionisation, in eV", "methods_and_checks": ["A threshold is the least energy that an electron has to bring for the parts at rest, with no barrier or resonance calculated, and a negative one means that the step gives out energy. Single points in PySCF, in a triple-zeta basis with diffuse functions (quadruple zeta for CCSD(T)), on ωB97X-D3(BJ) structures, with a shared spin–orbit shift and, unless the value is vertical, zero-point energy. A member may never have been made. Each ion has the lowest form that any start reached. Other isomers weren't searched for, and may lie lower. The check that follows covers only the members that are marked as within it. On 16 measured thresholds of dissociative ionisation (of halomethanes, three hydrides and three carbonyls), ωB97M-V is off by a mean of 0.25 eV (2.1%), which passes the limit of 3% that was set beforehand, as do its trends."], "members": [{"member": "e⁻ + SnHMe2 → SnHMe⁺ (rearranged) + CH3 + 2 e⁻ (X = H)", "note": "SnHMe⁺ has 1 stretched or broken Sn–H bond (2.51 Å) and 1 new C–H contact at a bonding distance (1.10 Å). So this value isn't comparable with an intact ion's.", "ωB97M-V": 8.85, "PBE0-D3(BJ)": 8.9, "r²SCAN-D4": 8.88, "B2GP-PLYP-D3(BJ)": 8.74, "CCSD(T)": 8.9}, {"member": "e⁻ + SnMe3 → SnMe2⁺ + CH3 + 2 e⁻ (X = Me)", "ωB97M-V": 9.32, "PBE0-D3(BJ)": 9.26, "r²SCAN-D4": 9.16, "B2GP-PLYP-D3(BJ)": 9.24, "CCSD(T)": 9.4}, {"member": "e⁻ + SnMe2Et → SnMeEt⁺ + CH3 + 2 e⁻ (X = Et)", "ωB97M-V": 9.18, "PBE0-D3(BJ)": 9.09, "r²SCAN-D4": 8.98, "B2GP-PLYP-D3(BJ)": 9.08, "CCSD(T)": 9.26}, {"member": "e⁻ + SnMe2(iPr) → SnMe(iPr)⁺ + CH3 + 2 e⁻ (X = iPr, isopropyl)", "ωB97M-V": 9.04, "PBE0-D3(BJ)": 8.91, "r²SCAN-D4": 8.8, "B2GP-PLYP-D3(BJ)": 8.92, "CCSD(T)": 9.11}, {"member": "e⁻ + SnMe2(tBu) → SnMe(tBu)⁺ + CH3 + 2 e⁻ (X = tBu, tert-butyl)", "ωB97M-V": 8.9, "PBE0-D3(BJ)": 8.74, "r²SCAN-D4": 8.62, "B2GP-PLYP-D3(BJ)": 8.78, "CCSD(T)": 8.99}, {"member": "e⁻ + SnMe2(CF3) → SnMe(CF3)⁺ + CH3 + 2 e⁻ (X = CF3, trifluoromethyl)", "ωB97M-V": 10.17, "PBE0-D3(BJ)": 10.02, "r²SCAN-D4": 9.91, "B2GP-PLYP-D3(BJ)": 10.09, "CCSD(T)": 10.24}, {"member": "e⁻ + SnMe2(vinyl) → SnMe(vinyl)⁺ + CH3 + 2 e⁻ (X = vinyl, vinyl)", "ωB97M-V": 9.29, "PBE0-D3(BJ)": 9.21, "r²SCAN-D4": 9.11, "B2GP-PLYP-D3(BJ)": 9.18, "CCSD(T)": 9.37}, {"member": "e⁻ + SnMe2(SiH3) → SnMe(SiH3)⁺ (rearranged) + CH3 + 2 e⁻ (X = SiH3, silyl)", "note": "SnMe(SiH3)⁺ has 1 new C–Si contact at a bonding distance (1.88 Å). So this value isn't comparable with an intact ion's.", "ωB97M-V": 8.84, "PBE0-D3(BJ)": 8.9, "r²SCAN-D4": 8.84, "B2GP-PLYP-D3(BJ)": 8.79, "CCSD(T)": 8.94}, {"member": "e⁻ + SnMe2F → SnMeF⁺ + CH3 + 2 e⁻ (X = F)", "ωB97M-V": 9.99, "PBE0-D3(BJ)": 9.91, "r²SCAN-D4": 9.77, "B2GP-PLYP-D3(BJ)": 9.86, "CCSD(T)": 10.0}, {"member": "e⁻ + SnMe2Br → SnMeBr⁺ + CH3 + 2 e⁻ (X = Br)", "ωB97M-V": 9.83, "PBE0-D3(BJ)": 9.72, "r²SCAN-D4": 9.59, "B2GP-PLYP-D3(BJ)": 9.69, "CCSD(T)": 9.83}, {"member": "e⁻ + SnMe2I → SnMeI⁺ + CH3 + 2 e⁻ (X = I)", "ωB97M-V": 9.69, "PBE0-D3(BJ)": 9.56, "r²SCAN-D4": 9.43, "B2GP-PLYP-D3(BJ)": 9.52, "CCSD(T)": 9.66}, {"member": "e⁻ + SnMe2(NH2) → SnMe(NH2)⁺ + CH3 + 2 e⁻ (X = NH2, amido)", "ωB97M-V": 9.24, "PBE0-D3(BJ)": 9.17, "r²SCAN-D4": 9.06, "B2GP-PLYP-D3(BJ)": 9.13, "CCSD(T)": 9.27}, {"member": "e⁻ + SnMe2(NMe2) → SnMe(NMe2)⁺ + CH3 + 2 e⁻ (X = NMe2, dimethylamido)", "ωB97M-V": 8.73, "PBE0-D3(BJ)": 8.61, "r²SCAN-D4": 8.49, "B2GP-PLYP-D3(BJ)": 8.63, "CCSD(T)": 8.79}, {"member": "e⁻ + SnMe2(OH) → SnMe(OH)⁺ + CH3 + 2 e⁻ (X = OH, hydroxo)", "ωB97M-V": 9.5, "PBE0-D3(BJ)": 9.41, "r²SCAN-D4": 9.27, "B2GP-PLYP-D3(BJ)": 9.37, "CCSD(T)": 9.53}, {"member": "e⁻ + SnMe2(OMe) → SnMe(OMe)⁺ + CH3 + 2 e⁻ (X = OMe, methoxo)", "ωB97M-V": 9.34, "PBE0-D3(BJ)": 9.23, "r²SCAN-D4": 9.07, "B2GP-PLYP-D3(BJ)": 9.17, "CCSD(T)": 9.35}], "agreement": {"margin": 0.05, "all methods": {"on_each_member's_sign": {"agree": 15, "disagree": 0}, "on_each_pair's_order": {"agree": 94, "disagree": 3, "too_close_to_tell": 8}}, "PBE0-D3(BJ) against ωB97M-V": {"on_each_member's_sign": {"agree": 15, "disagree": 0}, "on_each_pair's_order": {"agree": 96, "disagree": 1, "too_close_to_tell": 8}, "mean_difference": -0.0847, "mean_absolute_difference_as_percent_of_the_mean_size": 1.1, "mean_absolute_difference_in_changes_between_members_as_percent_of_their_mean_size": 13.2}, "r²SCAN-D4 against ωB97M-V": {"on_each_member's_sign": {"agree": 15, "disagree": 0}, "on_each_pair's_order": {"agree": 95, "disagree": 2, "too_close_to_tell": 8}, "mean_difference": -0.195, "mean_absolute_difference_as_percent_of_the_mean_size": 2.1, "mean_absolute_difference_in_changes_between_members_as_percent_of_their_mean_size": 18.2}, "B2GP-PLYP-D3(BJ) against ωB97M-V": {"on_each_member's_sign": {"agree": 15, "disagree": 0}, "on_each_pair's_order": {"agree": 96, "disagree": 0, "too_close_to_tell": 9}, "mean_difference": -0.115, "mean_absolute_difference_as_percent_of_the_mean_size": 1.2, "mean_absolute_difference_in_changes_between_members_as_percent_of_their_mean_size": 7.2}, "CCSD(T) against ωB97M-V": {"on_each_member's_sign": {"agree": 15, "disagree": 0}, "on_each_pair's_order": {"agree": 97, "disagree": 0, "too_close_to_tell": 8}, "mean_difference": 0.0487, "mean_absolute_difference_as_percent_of_the_mean_size": 0.6, "mean_absolute_difference_in_changes_between_members_as_percent_of_their_mean_size": 8.7}}}, {"quantity": "the threshold at 0 K of dissociative attachment, with the electron on what remains, in eV", "methods_and_checks": ["A threshold is the least energy that an electron has to bring for the parts at rest, with no barrier or resonance calculated, and a negative one means that the step gives out energy. Single points in PySCF, in a triple-zeta basis with diffuse functions (quadruple zeta for CCSD(T)), on ωB97X-D3(BJ) structures, with a shared spin–orbit shift and, unless the value is vertical, zero-point energy. A member may never have been made. Each ion has the lowest form that any start reached. Other isomers weren't searched for, and may lie lower. Thresholds of attachment aren't checked against measurements."], "members": [{"member": "e⁻ + SnHMe2 → SnHMe⁻ + CH3 (X = H)", "ωB97M-V": 0.81, "PBE0-D3(BJ)": 0.76, "r²SCAN-D4": 0.57, "B2GP-PLYP-D3(BJ)": 0.75, "CCSD(T)": 0.73}, {"member": "e⁻ + SnMe3 → SnMe2⁻ + CH3 (X = Me)", "ωB97M-V": 0.95, "PBE0-D3(BJ)": 0.91, "r²SCAN-D4": 0.72, "B2GP-PLYP-D3(BJ)": 0.87, "CCSD(T)": 0.87}, {"member": "e⁻ + SnMe2Et → SnMeEt⁻ + CH3 (X = Et)", "ωB97M-V": 0.93, "PBE0-D3(BJ)": 0.88, "r²SCAN-D4": 0.7, "B2GP-PLYP-D3(BJ)": 0.84, "CCSD(T)": 0.85}, {"member": "e⁻ + SnMe2(iPr) → SnMe(iPr)⁻ + CH3 (X = iPr, isopropyl)", "ωB97M-V": 0.9, "PBE0-D3(BJ)": 0.84, "r²SCAN-D4": 0.66, "B2GP-PLYP-D3(BJ)": 0.81, "CCSD(T)": 0.81}, {"member": "e⁻ + SnMe2(tBu) → SnMe(tBu)⁻ + CH3 (X = tBu, tert-butyl)", "ωB97M-V": 0.86, "PBE0-D3(BJ)": 0.81, "r²SCAN-D4": 0.63, "B2GP-PLYP-D3(BJ)": 0.77, "CCSD(T)": 0.77}, {"member": "e⁻ + SnMe2(CF3) → SnMe(CF3)⁻ + CH3 (X = CF3, trifluoromethyl)", "ωB97M-V": 0.15, "PBE0-D3(BJ)": 0.15, "r²SCAN-D4": -0.03, "B2GP-PLYP-D3(BJ)": 0.06, "CCSD(T)": 0.07}, {"member": "e⁻ + SnMe2(vinyl) → SnMe(vinyl)⁻ + CH3 (X = vinyl, vinyl)", "ωB97M-V": 0.73, "PBE0-D3(BJ)": 0.68, "r²SCAN-D4": 0.48, "B2GP-PLYP-D3(BJ)": 0.65, "CCSD(T)": 0.66}, {"member": "e⁻ + SnMe2(SiH3) → SnMe(SiH3)⁻ + CH3 (X = SiH3, silyl)", "ωB97M-V": 0.47, "PBE0-D3(BJ)": 0.42, "r²SCAN-D4": 0.24, "B2GP-PLYP-D3(BJ)": 0.42, "CCSD(T)": 0.41}, {"member": "e⁻ + SnMe2F → SnMeF⁻ + CH3 (X = F)", "ωB97M-V": 0.43, "PBE0-D3(BJ)": 0.4, "r²SCAN-D4": 0.26, "B2GP-PLYP-D3(BJ)": 0.35, "CCSD(T)": 0.36}, {"member": "e⁻ + SnMe2Br → SnMeBr⁻ + CH3 (X = Br)", "ωB97M-V": 0.13, "PBE0-D3(BJ)": 0.11, "r²SCAN-D4": -0.03, "B2GP-PLYP-D3(BJ)": 0.06, "CCSD(T)": 0.06}, {"member": "e⁻ + SnMe2I → SnMeI⁻ + CH3 (X = I)", "ωB97M-V": 0.03, "PBE0-D3(BJ)": 0.02, "r²SCAN-D4": -0.13, "B2GP-PLYP-D3(BJ)": -0.03, "CCSD(T)": -0.03}, {"member": "e⁻ + SnMe2(NH2) → SnMe(NH2)⁻ + CH3 (X = NH2, amido)", "ωB97M-V": 0.92, "PBE0-D3(BJ)": 0.88, "r²SCAN-D4": 0.72, "B2GP-PLYP-D3(BJ)": 0.84, "CCSD(T)": 0.83}, {"member": "e⁻ + SnMe2(NMe2) → SnMe(NMe2)⁻ + CH3 (X = NMe2, dimethylamido)", "ωB97M-V": 0.8, "PBE0-D3(BJ)": 0.77, "r²SCAN-D4": 0.62, "B2GP-PLYP-D3(BJ)": 0.73, "CCSD(T)": 0.72}, {"member": "e⁻ + SnMe2(OH) → SnMe(OH)⁻ + CH3 (X = OH, hydroxo)", "ωB97M-V": 0.68, "PBE0-D3(BJ)": 0.64, "r²SCAN-D4": 0.49, "B2GP-PLYP-D3(BJ)": 0.6, "CCSD(T)": 0.6}, {"member": "e⁻ + SnMe2(OMe) → SnMe(OMe)⁻ + CH3 (X = OMe, methoxo)", "ωB97M-V": 0.59, "PBE0-D3(BJ)": 0.56, "r²SCAN-D4": 0.41, "B2GP-PLYP-D3(BJ)": 0.52, "CCSD(T)": 0.53}], "agreement": {"margin": 0.05, "all methods": {"on_each_member's_sign": {"agree": 12, "disagree": 0, "too_close_to_tell": 3}, "on_each_pair's_order": {"agree": 91, "disagree": 0, "too_close_to_tell": 14}}, "PBE0-D3(BJ) against ωB97M-V": {"on_each_member's_sign": {"agree": 14, "disagree": 0, "too_close_to_tell": 1}, "on_each_pair's_order": {"agree": 92, "disagree": 0, "too_close_to_tell": 13}, "mean_difference": -0.0367, "mean_absolute_difference_as_percent_of_the_mean_size": 5.9, "mean_absolute_difference_in_changes_between_members_as_percent_of_their_mean_size": 5.3}, "r²SCAN-D4 against ωB97M-V": {"on_each_member's_sign": {"agree": 12, "disagree": 0, "too_close_to_tell": 3}, "on_each_pair's_order": {"agree": 91, "disagree": 0, "too_close_to_tell": 14}, "mean_difference": -0.205, "mean_absolute_difference_as_percent_of_the_mean_size": 32.7, "mean_absolute_difference_in_changes_between_members_as_percent_of_their_mean_size": 10.4}, "B2GP-PLYP-D3(BJ) against ωB97M-V": {"on_each_member's_sign": {"agree": 14, "disagree": 0, "too_close_to_tell": 1}, "on_each_pair's_order": {"agree": 92, "disagree": 0, "too_close_to_tell": 13}, "mean_difference": -0.076, "mean_absolute_difference_as_percent_of_the_mean_size": 12.2, "mean_absolute_difference_in_changes_between_members_as_percent_of_their_mean_size": 4.0}, "CCSD(T) against ωB97M-V": {"on_each_member's_sign": {"agree": 14, "disagree": 0, "too_close_to_tell": 1}, "on_each_pair's_order": {"agree": 92, "disagree": 0, "too_close_to_tell": 13}, "mean_difference": -0.076, "mean_absolute_difference_as_percent_of_the_mean_size": 12.2, "mean_absolute_difference_in_changes_between_members_as_percent_of_their_mean_size": 3.4}}}]}